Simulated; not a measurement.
{"formula": "VI2Br", "space_group": "Amm2", "property": "effective masses", "method": {"name": "r²SCAN+U+rVV10 without spin–orbit coupling or phonons, as the bare bands' conductivity masses, averaged over each edge's carriers at 300 K", "program": "The DFT code and BoltzTraP2 26.3.1"}, "notes": ["A carrier's mass is the harmonic mean over directions.", "The distance to the next band is the least at one k-point, among the states within 0.1 eV of the edge.", "The masses are averaged over magnetic domains.", "Spin–orbit coupling on its heavy atoms can change the masses markedly.", "The moments are held in their order, which a real crystal may have lost at 300 K. Another order, even of nearly the same energy, can halve or double a heavy mass.", "These masses can depend strongly on the U, and with the same U two codes differed by a quarter in one of our tests. Real carriers in such a crystal may hop as small polarons, which are left out.", "The remaining notes are on the crystal's structure and ground state.", "In our tests on five chlorides and bromides, the gap in r²SCAN with a U was up to 1.5 eV too narrow.", "With spin–orbit coupling a gap in r²SCAN+U+rVV10 is usually too narrow, so it needn't be nearer the real one than the gap without.", "r²SCAN+U+rVV10 can choose the wrong magnetic order, or give one to a crystal that really has none."], "caution": "Some of these results are doubtful; see the notes after them.", "structure": {"cell": {"a": 6.48, "b": 11.967, "c": 6.991}, "sites": [["V", "4c", 0.2558, 0, 0], ["I", "2a", 0, 0, 0.32], ["I", "2b", 0.5, 0, 0.6737], ["I", "4d", 0, 0.1615, 0.8523], ["Br", "4e", 0.5, 0.1462, 0.139]], "relaxed_in": "r²SCAN+U+rVV10 (U = 1 eV on V)", "starting_structure": "a calculated one from the Open Quantum Materials Database"}, "values": {"electron_mass_mₑ": 9.3, "electron_masses_by_direction_mₑ": {"along b": 5.2, "along c": 9.2, "along a": 44}, "electron_density_of_states_mass_mₑ": 8.4, "effective_density_of_conduction_states_at_300_K_per_cm3": 6.1e+20, "distance_to_the_next_conduction_band_of_its_spin_eV": 0.0, "hole_mass_mₑ": 1.5, "hole_masses_by_direction_mₑ": {"along b": 0.99, "along c": 1.9, "along a": 2.0}, "hole_density_of_states_mass_mₑ": 2.3, "effective_density_of_valence_states_at_300_K_per_cm3": 8.8e+19, "distance_to_the_next_valence_band_of_its_spin_eV": 0.0}, "ground_state": {"method": "r²SCAN+U+rVV10", "program": "dft", "energy_above_hull_meV_per_atom": 46, "magnetic_order": "antiferromagnetic"}, "notes_on_the_results": {"notes": ["The gap of these bands, 0.83 eV, is well under HSE06's, 1.75, but HSE06 can overstate the gaps of such compounds, so either may be the nearer.", "The magnetic cell is twice as large as the crystal's primitive cell. That folds the bands, so the next band can be the same one, brought from another wavevector."], "on_the_method": {"known_error": "We have no test on magnets or on bands as narrow as its electrons', whose masses depend strongly on the functional and the U, and whose real carriers often hop as small polarons."}}, "run_times": {"this_property": ["r²SCAN+U+rVV10 single point with band energies, 7 runs (16 atoms, 80 k-points, spin-polarised): from 29 s (bands at 50 k-points) to 2.1 min (bands at 125 k-points) on 16 vCPUs, summing to 11 min.", "BoltzTraP2, band interpolation and Boltzmann transport (16 atoms, 16 bands, 697 irreducible k-points): 29 s on 4 vCPUs (Intel Xeon).", "Together these used 3.0 vCPU-hours."]}}